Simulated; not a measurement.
{"formula": "Ga3AlN4", "space_group": "Pm", "property": "point defect", "of": {"defect": "Ga vacancy", "site": ["Ga", "1a", 0.4994, 0, 0.6653]}, "method": {"name": "HSE06 supercell at one k-point, with the atoms held where r²SCAN left them after a search in PBEsol, and corrected for its size", "program": "VASP 6.6.1, with our DFT code for the band gap and the permittivities, and pydefect 0.10.1 for the correction", "known_error": "This sort of defect wasn't checked systematically, but donors' levels deeper than 0.1 eV were 0.3 eV from measured ones on average, and anion vacancies' 0.5 eV."}, "notes": ["At a charge of −1 or above, the vacancy's holes can bond the anions around it in many ways. So further starting structures brought those anions together, or moved one towards the empty site. The most promising new structures, if any, were also relaxed in r²SCAN, and count where it finds them clearly lower. A still lower one isn't ruled out.", "The remaining notes are on the crystal's structure and ground state.", "The gap in r²SCAN is typically 20 to 30% too narrow, by our tests."], "caution": "Some of these results are doubtful; see the notes after them.", "values": {"host_band_gap_eV": 3.72, "stable_charges": null, "transition_levels": [{"charges": "+3/0", "above_valence_band_eV": null, "below_conduction_band_eV": null}, {"charges": "0/-1", "above_valence_band_eV": 1.63, "below_conduction_band_eV": 2.08}, {"charges": "-1/-2", "above_valence_band_eV": 2.05, "below_conduction_band_eV": 1.67}, {"charges": "-2/-3", "above_valence_band_eV": 2.47, "below_conduction_band_eV": 1.25}]}, "structure": {"cell": {"a": 5.139, "b": 3.163, "c": 5.477, "beta": 90.04}, "sites": [["Ga", "1a", 0, 0, 0], ["Ga", "1a", 0.4994, 0, 0.6653], ["Ga", "1b", 0.0001, 0.5, 0.4964], ["Al", "1b", 0.4987, 0.5, 0.1642], ["N", "1a", 0.3819, 0, 0.0055], ["N", "1a", 0.879, 0, 0.6653], ["N", "1b", 0.3798, 0.5, 0.4909], ["N", "1b", 0.8675, 0.5, 0.1642]], "relaxed_in": "r²SCAN", "starting_structure": "a calculated one from the Materials Project"}, "ground_state": {"method": "r²SCAN", "program": "our DFT code", "energy_above_hull_meV_per_atom": 4, "magnetic_order": "none"}, "notes_on_the_results": {"notes": ["Charges from +3 to −3 were calculated, in a supercell of 64 atoms whose images lie 9.8 Å apart. There, at one mean-value k-point, away from Γ, VASP relaxed 50 defect structures with PBEsol, and then, with r²SCAN, the best at each charge that the defect held. A relaxation stops, often at its first step in the second functional, once it is predicted to gain under 4 meV more in the first or 8 meV in the second, and that gain is counted. One that runs out of steps may have up to 50 meV left. The size correction (after Kumagai and Oba) uses a static permittivity of 9.0 to 10.1 by axis. Of three sites it is on the one that is lowest at a charge of −3, by 0.15 and 0.27 eV in PBEsol. Its other charges were started only there, and on another site its levels may differ.", "VASP then ran HSE06 on eight of the defect's structures and on the perfect cell, with the atoms held. Those are the states that were stable in r²SCAN or might become so, and the hybrid hasn't tested any other charge. The valence-band top is the perfect cell's highest level, moved by r²SCAN's step from its k-point to the true top, and the gap of 3.7 eV is HSE06's by our DFT code.", "The study in r²SCAN has these doubts. The closed shell at a charge of +1 came out unstable beside a stable open one, from whose structure it wasn't started. So a lower form or spin of it may have been missed, and its energy and levels aren't settled. The hybrid ran only on its structures, so a level beside a charge of +1 isn't settled here either.", "As the Fermi level rises through the gap, the defect's charge seems to go from +3 to 0, then −1, then −2, then −3. (+3/0) isn't settled, and came out 0.84 eV above the valence-band top and 2.87 eV below the conduction-band bottom. It takes more than one electron at once (negative U), and there the charge +2 lies 0.12 eV higher and +1 lies 0.32 eV higher. (0/−1) lies 1.63 eV above the valence-band top and 2.08 eV below the conduction-band bottom. (−1/−2) lies 2.05 eV above the valence-band top and 1.67 eV below the conduction-band bottom. (−2/−3) lies 2.47 eV above the valence-band top and 1.25 eV below the conduction-band bottom.", "Counting from the valence-band top, the study from r²SCAN's energies, in the same gap, has (+3/0) at 0.63 eV; (0/−1) at 1.67 eV; (−1/−2) at 2.10 eV; (−2/−3) at 2.65 eV. Not all of that study's levels are settled.", "At a charge of −3, its 4 nearest N (at first 1.95 Å away) move about 0.2 Å outwards. At a charge of −2, with one unpaired electron and 78% of the atoms' spin on two N, its 4 nearest N (at first 1.95 Å away) move about 0.2 Å outwards. At a charge of −1, with two unpaired electrons and 80% of the atoms' spin on three N, its 4 nearest N (at first 1.95 Å away) move about 0.2 Å outwards. At a charge of 0, with three unpaired electrons and 81% of the atoms' spin on four N, its 4 nearest N (at first 1.95 Å away) move about 0.2 Å outwards. At a charge of +3, one N atom nearby moves 2.1 Å, into the empty site, and then has 3 N at 1.52 to 1.56 Å.", "Each charge's spin was chosen at a k-point that splits degenerate levels, and in PBEsol unless another came close there, so a higher one may be the true one. At a charge of +3 it has in effect become N on Ga's site beside a vacancy of N. No barrier to that change was calculated, so a plain vacancy may persist, with other levels. Only the nearest neighbours are listed, so longer bonds may be left out.", "HSE06 often makes so wide a gap too narrow, by a few tenths of an eV or, in the widest, by over 2 eV, so levels may lie further from one edge or both than is given, and one just inside the true gap may be missed.", "The remaining notes are on the crystal's structure and ground state.", "An estimate puts this formula's other structure higher. It rests on a stored DFT result in our DFT code's r²SCAN."]}, "run_times": {"this_property": ["Our DFT code, r²SCAN single point (8 atoms, 90 k-points): 5 s on 4 vCPUs (AMD EPYC 9R45).", "Our DFT code, HSE06 single point with band energies (8 atoms, 108 k-points, bands at 1 k-point): 26 s on 16 vCPUs (Intel Xeon).", "Our DFT code, r²SCAN single point with band energies (8 atoms, 216 k-points, bands at 4 k-points): 6 s on 4 vCPUs (AMD EPYC 9R45).", "Our DFT code, r²SCAN DFPT Γ-point phonons, permittivity and Born charges with their ground state (8 atoms, 168 k-points, further k-points of its own for the field's response): 50 s on 4 vCPUs (Intel Xeon Platinum 8488C).", "pydefect, finite-size charge corrections, 62 runs: 2 to 3 s each on 4 vCPUs, summing to 2.5 min.", "Its runs, timed or not, include those on the perfect crystal, and the semilocal search for the defect's structures."]}}